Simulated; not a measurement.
{"formula": "MgCdSe2", "space_group": "P-4m2", "property": "point defect", "of": {"defect": "Cd on Se's site"}, "method": {"name": "DD-RSH-CAM supercell at one k-point, with the atoms held where r²SCAN+rVV10 left them after a search in PBEsol, and corrected for its size", "program": "VASP 6.6.1, with our DFT code for the band gap and the permittivities, and pydefect 0.10.1 for the correction", "known_error": "This sort of defect wasn't checked systematically, but donors' levels deeper than 0.1 eV were 0.4 eV from measured ones on average, and anion vacancies' 0.2 eV."}, "notes": ["Charges from +2 to −4 were calculated, in a supercell of 48 atoms whose images lie 11.3 Å apart. There, at one k-point, VASP relaxed 18 defect structures with PBEsol, and then, with r²SCAN+rVV10, the best at each charge that the defect held. A relaxation stops, often at its first step in the second functional, once it is predicted to gain under 4 meV more in the first or 8 meV in the second, and that gain is counted. One that runs out of steps may have up to 50 meV left. The size correction (after Kumagai and Oba) uses a static permittivity of 7.9 to 8.1 by axis.", "The remaining notes are on the crystal's structure and ground state.", "The gap in r²SCAN+rVV10 is typically 20 to 30% too narrow, by our tests."], "caution": "Some of these results are doubtful; see the notes after them.", "structure": {"cell": {"a": 4.259, "c": 5.991}, "sites": [["Mg", "1a", 0, 0, 0], ["Cd", "1c", 0.5, 0.5, 0.5], ["Se", "2g", 0, 0.5, 0.2388]], "relaxed_in": "r²SCAN+rVV10", "starting_structure": "a calculated one, made by putting other elements into a structure from the Materials Project or the Crystallography Open Database and relaxing it with the learned potential PET-OMat"}, "values": {"host_band_gap_eV": 3.2, "stable_charges": [2, 1, 0], "further_charges_may_be_stable": true, "transition_levels": [{"charges": "+2/+1", "above_valence_band_eV": 2.25, "below_conduction_band_eV": 0.95}, {"charges": "+1/0", "above_valence_band_eV": 2.59, "below_conduction_band_eV": 0.61}]}, "ground_state": {"method": "r²SCAN+rVV10", "program": "our DFT code", "energy_above_hull_meV_per_atom": 14, "magnetic_order": "none"}, "notes_on_the_results": {"notes": ["VASP then ran DD-RSH-CAM on five of the defect's structures and on the perfect cell, with the atoms held. Those are the states that were stable in r²SCAN or might become so, and the hybrid hasn't tested any other charge. The valence-band top is the perfect cell's highest level, moved by r²SCAN's step from its k-point to the true top, and the gap of 3.2 eV is DD-RSH-CAM's by our DFT code. DD-RSH-CAM's share of exact exchange falls from 100% at short range to 19% at long range, which is the inverse of the crystal's electronic permittivity, and is half way between at 0.4 Å.", "As the Fermi level rises through the gap, the defect's charge goes from +2 to +1, then 0. (+2/+1) lies 2.25 eV above the valence-band top and 0.95 eV below the conduction-band bottom. (+1/0) lies 2.59 eV above the valence-band top and 0.61 eV below the conduction-band bottom. No negative state was found to be stable in the gap (though the crossing (0/−1) lies only 0.08 eV inside the conduction band).", "Counting from the valence-band top, the study from r²SCAN+rVV10's energies, in HSE06's gap of 2.5 eV, has (+2/+1) at 1.63 eV; (+1/0) at 1.88 eV. That puts (+2/+1) 0.86 eV and (+1/0) 0.61 eV below HSE06's conduction-band bottom.", "At a charge of 0, it has 2 Cd at 2.67 Å and 2 Mg at 2.93 Å, where Se had 2 Mg at 2.57 Å and 2 Cd at 2.64 Å, and lies 0.5 Å off the site, and 2 Cd atoms have moved 0.6 to 0.8 Å off their sites. At a charge of +1, with one unpaired electron and 59% of the atoms' spin on three Cd, it has 2 Cd at 2.78 Å and 2 Mg at 3.16 Å, where Se had 2 Mg at 2.57 Å and 2 Cd at 2.64 Å, and lies 0.3 Å off the site. At a charge of +2, it has 2 Cd at 2.95 Å, 1 Mg at 3.01 Å and 3 Se at 3.25 to 3.32 Å, where Se had 2 Mg at 2.57 Å and 2 Cd at 2.64 Å, and lies 1.3 Å off the site.", "No charge more positive than +2 was calculated, though it may reach one, so a level may be missing. Only the nearest neighbours are listed, so longer bonds may be left out."]}, "run_times": {"this_property": ["Our DFT code, r²SCAN DFPT permittivity and Born charges with their ground state (4 atoms, 150 k-points, 600-point k-mesh for the field's response in a reduced basis): 76 s on 4 vCPUs (AMD EPYC).", "Our DFT code, RPA@r²SCAN dielectric matrix at one q-point with its ground state (4 atoms, 4 k-points, 975 empty bands, 150 eV screening cutoff): 10 s on 16 vCPUs (Intel Xeon).", "Our DFT code, DD-RSH-CAM single point (4 atoms, 108 k-points): 15 s on 16 vCPUs (AMD EPYC).", "Our DFT code, r²SCAN single point, 2 runs (4 atoms): 3 s (96 k-points) and 7 s (360 k-points) on 4 vCPUs (Intel Xeon).", "Our DFT code, r²SCAN single point with band energies, 3 runs (4 atoms): from 4 s (96 k-points, bands at 3 k-points) to 7 s (96 k-points, bands at 78 k-points) on 4 vCPUs (Intel Xeon), summing to 16 s.", "Our DFT code, HSE06 single point (4 atoms, 108 k-points): 14 s on 16 vCPUs (Intel Xeon).", "Our DFT code, r²SCAN DFPT Γ-point phonons, permittivity and Born charges with their ground state (4 atoms, 150 k-points, 600-point k-mesh for the field's response in a reduced basis): 3.1 min on 4 vCPUs (Intel Xeon).", "pydefect, finite-size charge corrections, 23 runs: 2 to 3 s each on 4 vCPUs, summing to 49 s.", "Its runs, timed or not, include those on the perfect crystal, and the semilocal search for the defect's structures."]}}